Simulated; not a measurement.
{"formula": "KTlWF6", "space_group": "P-31c", "property": "band gap", "method": {"name": "HSE06, without phonons or spin–orbit coupling", "program": "dft", "known_error": "In our one test on a magnet of a 4d or 5d metal HSE06's gap was about 2 eV wider than the measured one, and in 44 magnetic insulators of 3d metals it missed by 0.7 eV on average."}, "notes": ["The least direct gap is taken within one spin.", "Spin–orbit coupling, which is left out, may narrow this gap.", "In our tests on 202 insulators with thallium, it took 0.15 eV off the gap in the median, and up to 1.0.", "HSE06's band edges were sought on its k-mesh, at points where the ground state's bands lie at or near their edges, and where its own levels pointed to a narrower gap. So a place that symmetry doesn't fix is usually taken from those bands, and is only rough.", "An atomic sphere holds only a third to three quarters of a 4d or 5d ion's spin.", "Coordinates of k are in the reciprocal axes of the conventional cell.", "The remaining notes are on the crystal's structure and ground state.", "The gap in r²SCAN+U may be too narrow, but a U on Mo or W can also open a gap in a crystal that is really a metal.", "The magnetic orders were compared without spin–orbit coupling, which is strong on W, and can change which is lowest.", "r²SCAN+U can choose the wrong magnetic order, or give one to a crystal that really has none."], "caution": "The crystal's structure or ground state is in some doubt; see the notes after the results.", "values": {"band_gap_eV": 1.95, "gap_type": "indirect", "valence_top_at": "near k = (0.67, −0.33, 0.25)", "conduction_bottom_at": "Γ", "least_direct_gap_eV": 2.02, "least_direct_gap_at": "near k = (0.63, −0.31, 0.22)", "band_gap_with_spin_orbit_eV": null, "sizes_of_the_largest_moments_within_atomic_spheres_μB": {"W": 0.95}}, "structure": {"cell": {"a": 6.399, "c": 9.923}, "sites": [["K", "2c", "1/3", "2/3", 0.25], ["Tl", "2b", 0, 0, 0], ["W", "2d", "2/3", "1/3", 0.25], ["F", "12i", 0.0776, 0.4141, 0.6358]], "relaxed_in": "r²SCAN+U (U = 3 eV on W)", "starting_structure": "a calculated one from the Alexandria database"}, "ground_state": {"method": "r²SCAN+U", "program": "dft", "energy_above_hull_meV_per_atom": 34, "band_gap_eV": 2.17, "band_gap_with_spin_orbit_eV": 2.14, "magnetic_order": "ferromagnetic", "kind_of_order_is_decided_in_this_method": false}, "notes_on_the_results": {"notes": ["Both edges belong to the majority spin.", "HSE06 with spin–orbit coupling isn't set up here for magnets. The change that the coupling makes in r²SCAN+U would leave a gap of 1.91 eV, but what it does to this partly filled shell there needn't hold in HSE06.", "The remaining notes are on the crystal's structure and ground state.", "The lowest calculated mixture of competing phases rests on the fitted energy of W, with which that metal's compounds are usually off by 0.1 eV for each of its atoms, and seldom by over 0.3. Alloys and other metal-rich compounds of W are left out in r²SCAN+U, and one of them might lower the mixture.", "The magnetic order is undecided, since the lowest states are too close to rank with confidence.", "The gap depends on the order: in r²SCAN+U and on the same k-points, another state, with opposed spins and no net moment, has a gap that is 0.14 eV wider."]}, "run_times": {"this_property": ["HSE06 single point with band energies, 2 runs (18 atoms, 24 k-points, bands at 2 k-points, spin-polarised): 29 to 76 s each on 16 vCPUs.", "PBEsol+U single point, 2 runs (18 atoms, 12 k-points, spin-polarised): 10 to 11 s each on 4 vCPUs (Intel Xeon).", "PBEsol+U search for the lowest filling of the orbitals (18 atoms, 12 k-points, spin-polarised, light settings): 2.1 min on 4 vCPUs (Intel Xeon).", "Together these used 38 vCPU-minutes."]}}